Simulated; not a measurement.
{"formula": "Ba2Pd3PtGa4", "space_group": "P-4m2", "property": "Bader charges", "method": {"name": "r²SCAN, with Bader's analysis of the density", "program": "our DFT code", "known_error": "In our tests on over 100 crystals, our DFT code's and VASP's mean charges of an element differed by 0.01 e in the median, and by about 0.3 e at most, in perchlorates, where our DFT code's match a calculation with all the electrons."}, "notes": ["Sites are numbered by element in the order of the structure's list, and are given only where an element's atoms differ by 0.05 e or more.", "A Bader charge is not an oxidation state: in a salt it's usually smaller, and in an alloy it also counts how the atoms share the space.", "Our own script averages the atoms' charges, and gives any maximum of the density on a bond between two like atoms of a non-metal or metalloid to those atoms.", "Electrons between the atoms, as in an electride, count as an atom's unless the density has a maximum there.", "The values leave out spin–orbit coupling."], "values": {"mean_charges_e": {"Ba": 1.27, "Pd": -0.83, "Pt": -1.08, "Ga": 0.25}, "charges_of_unlike_sites_e": {"Pd1": -0.6, "Pd2": -0.94, "Ga1": 0.22, "Ga2": 0.22, "Ga3": 0.29}, "mean_basin_volumes_Å3": {"Ba": 24.8, "Pd": 23.2, "Pt": 24.7, "Ga": 17.1}}, "structure": {"cell": {"a": 4.498, "c": 10.496}, "sites": [["Ba", "2g", 0, 0.5, 0.2466], ["Pd", "1a", 0, 0, 0], ["Pd", "2g", 0, 0.5, 0.6249], ["Pt", "1b", 0.5, 0.5, 0], ["Ga", "1c", 0.5, 0.5, 0.5], ["Ga", "1d", 0, 0, 0.5], ["Ga", "2g", 0, 0.5, 0.8847]], "relaxed_in": "r²SCAN", "starting_structure": "a calculated one from the Alexandria database"}, "ground_state": {"method": "r²SCAN", "program": "our DFT code", "energy_above_hull_meV_per_atom": 47, "magnetic_order": "none"}, "run_times": {"this_property": ["Our DFT code, r²SCAN single point with Bader charges (10 atoms, 432 k-points): 49 s on 4 vCPUs (AMD EPYC)."]}}